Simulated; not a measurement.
{"formula": "FeNi12Al3", "space_group": "P4/mmm", "property": "electric field gradients and quadrupole couplings", "method": {"name": "r²SCAN", "program": "our DFT code", "known_error": "In our tests on 74 crystals, none a known magnet or with a U, 83 quadrupole couplings lay typically 10% from the measured ones, but small ones can be far off, and in four salts with nearly degenerate d orbitals Fe's Mössbauer splittings were mostly 1.6 to 3 times too large."}, "notes": ["The gradients are for atoms at rest. Vzz is the tensor's principal value of largest size. A coupling is the size of eQVzz/h, for the isotope's tabulated quadrupole moment Q (Stone, IAEA, INDC(NDS)-0833, 2021). A site's number counts its element's sites in the structure's order.", "The gradients are those of the magnetic state, whose order, uneven filling of the orbitals or slight distortion can give a site a gradient or an asymmetry that the structure's symmetry forbids. Where it makes a site's atoms differ, the largest is given. An NQR line leaves out the hyperfine field of that order, which would split it.", "The remaining notes are on the crystal's structure and ground state.", "r²SCAN can give a metal moments that are too large, or that the real one lacks, and can choose the wrong order."], "caution": "Some of these results are doubtful; see the notes after them.", "values": {"sites": {"Fe": {"Vzz_1e21_V_per_m2": 0.51, "asymmetry": 0.0}, "Ni1": {"Vzz_1e21_V_per_m2": 0.63, "asymmetry": 0.0, "isotope": "61Ni", "quadrupole_coupling_size_MHz": 2.48, "highest_NQR_line_MHz": 1.24}, "Ni2": {"Vzz_1e21_V_per_m2": -1.38, "asymmetry": 0.0, "isotope": "61Ni", "quadrupole_coupling_size_MHz": 5.39, "highest_NQR_line_MHz": 2.69}, "Ni3": {"Vzz_1e21_V_per_m2": -1.4, "asymmetry": 0.0, "isotope": "61Ni", "quadrupole_coupling_size_MHz": 5.49, "highest_NQR_line_MHz": 2.74}, "Ni4": {"Vzz_1e21_V_per_m2": 0.29, "asymmetry": 0.07, "isotope": "61Ni", "quadrupole_coupling_size_MHz": 1.15, "highest_NQR_line_MHz": 0.576}, "Ni5": {"Vzz_1e21_V_per_m2": -1.64, "asymmetry": 0.11, "isotope": "61Ni", "quadrupole_coupling_size_MHz": 6.41, "highest_NQR_line_MHz": 3.21}, "Al1": {"Vzz_1e21_V_per_m2": 0.01}, "Al2": {"Vzz_1e21_V_per_m2": -0.02}}}, "structure": {"cell": {"a": 3.525, "c": 14.084}, "sites": [["Fe", "1a", 0, 0, 0], ["Ni", "1c", 0.5, 0.5, 0], ["Ni", "1d", 0.5, 0.5, 0.5], ["Ni", "2h", 0.5, 0.5, 0.2496], ["Ni", "4i", 0, 0.5, 0.1231], ["Ni", "4i", 0, 0.5, 0.3747], ["Al", "1b", 0, 0, 0.5], ["Al", "2g", 0, 0, 0.2502]], "relaxed_in": "r²SCAN", "starting_structure": "a calculated one from the Alexandria database"}, "ground_state": {"method": "r²SCAN", "program": "our DFT code", "energy_above_hull_meV_per_atom": 0, "magnetic_order": "ferromagnetic"}, "notes_on_the_results": {"notes": ["At Al2, a coarser mesh of k-points changes the gradient by 31%.", "By Löwdin's projections, Al1's p orbital along the axis of Vzz holds 0.84 electrons, and the two across it 0.84 each on average; Al2's p orbital along the axis of Vzz holds 0.88 electrons, and the two across it 0.85 each on average. These counts move charge from anions to cations, so they compare only between sites with like neighbours, and to about 0.03 electron. In our tests an imbalance of under 0.2 electron followed the gradient poorly.", "The gradient at Ni1, Ni2, Ni3, Ni4 and Ni5 is less sure than the known error says. In our repeats of gradients over 0.3 × 10²¹ V/m² that passed our other checks, our DFT code's and VASP's sizes differed by over a quarter at 17 of 48 sites of Ni and 12 of 44 of Ir, against 4% of all others.", "At Fe, Ni1, Ni2, Ni3, Ni4 and Ni5, a coarser mesh of k-points may change the gradient by up to a quarter, or by 0.04 × 10²¹ V/m² where it is small.", "At Al1 the asymmetry comes out as 0.00, with Vzz along c, and 27Al's coupling and highest NQR line as 0.032 and 0.01 MHz. Only Vzz is given as a value, and it shows only that the gradient is near zero, since in a metal so small a one may be mostly the k-mesh's noise.", "At Al2 the asymmetry comes out as 0.00, with Vzz along c, and 27Al's coupling and highest NQR line as 0.079 and 0.024 MHz. Only Vzz is given as a value, and it shows only that the gradient is near zero, since in a metal so small a one may be mostly the k-mesh's noise."]}, "run_times": {"this_property": ["Our DFT code, r²SCAN single point with electric field gradients, 2 runs (16 atoms, spin-polarised): 50 s (512 k-points) and 76 s (1,014 k-points) on 16 vCPUs (AMD EPYC).", "Our DFT code, r²SCAN single point (16 atoms, 1,176 k-points, spin-polarised): 99 s on 16 vCPUs (AMD EPYC).", "Together these used 60 vCPU-minutes."]}}